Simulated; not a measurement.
{"formula": "NaVS2", "space_group": "R3m", "property": "Bader charges", "method": {"name": "r²SCAN, with Bader's analysis of the density", "program": "our DFT code", "known_error": "In our tests on over 100 crystals, our DFT code's and VASP's mean charges of an element differed by 0.01 e in the median, and by about 0.3 e at most, in perchlorates, where our DFT code's match a calculation with all the electrons."}, "notes": ["A Bader charge is not an oxidation state: in a salt it's usually smaller, and in an alloy it also counts how the atoms share the space.", "Our own script averages the atoms' charges, and gives any maximum of the density on a bond between two like atoms of a non-metal or metalloid to those atoms.", "The remaining notes are on the crystal's structure and ground state.", "A real form can lie above another if it is made at high pressure or temperature. DFT can also misrank two forms, as r²SCAN puts rutile above anatase, and hcp Co above bcc.", "r²SCAN can choose the wrong magnetic order, or give one to a crystal that really has none."], "caution": "The crystal's structure or ground state is in some doubt; see the notes after the results.", "values": {"mean_charges_e": {"Na": 0.86, "V": 1.56, "S": -1.21}, "mean_basin_volumes_Å3": {"Na": 9.3, "V": 9.8, "S": 26.9}}, "structure": {"cell": {"a": 3.543, "c": 20.115}, "sites": [["Na", "3a", 0, 0, 0], ["V", "3a", 0, 0, 0.1681], ["S", "3a", 0, 0, 0.5693], ["S", "3a", 0, 0, 0.7665]], "relaxed_in": "r²SCAN", "starting_structure": "a calculated one from the Materials Project"}, "ground_state": {"method": "r²SCAN", "program": "our DFT code", "energy_above_hull_meV_per_atom": 20, "magnetic_order": "antiferromagnetic", "kind_of_order_is_decided_in_this_method": false}, "notes_on_the_results": {"notes": ["The remaining notes are on the crystal's structure and ground state.", "The crystal lies 20 meV per atom above another structure of this formula, one from the Materials Project in space group R-3m.", "The magnetic order is undecided, since the lowest states are too close to rank with confidence.", "In its magnetic order, a distortion strains the crystal by up to 1.0% and shifts atoms by up to 0.03 Å, which is averaged out in the structure that is given.", "Calculated moments can open a gap as narrow as this crystal's in one that is really a metal, as r²SCAN's do in TaSe₂, though a real gap may also be wider."]}, "run_times": {"this_property": ["Our DFT code, r²SCAN single point with Bader charges (16 atoms, 400 k-points, spin-polarised): 66 s on 16 vCPUs (AMD EPYC)."]}}